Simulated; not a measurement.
{"formula": "Hf2FeRh", "space_group": "Fm-3m", "property": "magnetic ground state among collinear orders", "method": {"name": "r²SCAN", "program": "dft", "known_error": "On metals of V to Ni other than oxides and halides in our tests, it told rightly whether a magnet has a net moment or is an antiferromagnet in 82 of 96, made strong magnets' net moments 14% too large on average, and gave moments to 13 of 22 that have no magnetic order. Its competing phases and elements may have used any of our builds. Put on one zero, their energies agreed within 0.13 meV per atom in nine of ten, but about one magnetic run in fifty ended in another state."}, "notes": ["The moments are spins alone, and a site's is that within a sphere whose radius is about 0.4 of its atom's shortest bond.", "The values with spin–orbit coupling rest on a further run, with no atom moved and the spins started along c. All the others leave it out.", "r²SCAN puts the magnetic metals Cr, Fe and Co too low in energy beside many of their compounds, so one that has been made can seem unstable, most of all where that element is among its competing phases.", "Plain r²SCAN's moments in the antiferromagnetic metals that we tested were about right where the measured ones are large, but 1 to 2 μB too high where those are about 2 μB or less. Plain r²SCAN also gives moments, small or large, to many metals that have no magnetic order."], "caution": "Some of these results are doubtful; see the notes after them.", "values": {"magnetic_order": "antiferromagnetic", "kind_of_order_is_decided_in_this_method": false, "net_moment_μB_per_formula_unit": 0.0, "site_moments_μB": {"Fe": [1.68, -1.68], "Rh": [0.13, -0.13]}, "with_spin_orbit": {"sizes_of_spin_moments_μB": {"Fe": 1.68}}, "without_it_on_the_same_k_points": {"sizes_of_spin_moments_μB": {"Fe": 1.68}}, "list_of_orders": [{"order": "the ground state's order (spins opposed in 2/3 of the Fe–Fe pairs at 4.54 Å and none at 6.43 Å)", "energy_meV_per_magnetic_atom": -5.4}, {"order": "parallel spins", "energy_meV_per_magnetic_atom": 0}, {"order": "spins opposed in 1/3 of the Fe–Fe pairs at 4.54 Å and 1/3 at 6.43 Å", "energy_meV_per_magnetic_atom": 57}, {"order": "spins opposed in 2/3 of the Fe–Fe pairs at 4.54 Å and 1/3 at 6.43 Å", "energy_meV_per_magnetic_atom": 60}]}, "structure": {"cell": {"a": 6.424}, "sites": [["Hf", "8c", 0.25, 0.25, 0.25], ["Fe", "4a", 0, 0, 0], ["Rh", "4b", 0.5, 0.5, 0.5]], "relaxed_in": "r²SCAN", "starting_structure": "a calculated one from the Materials Project"}, "ground_state": {"method": "r²SCAN", "program": "dft", "energy_above_hull_meV_per_atom": 44}, "notes_on_the_results": {"notes": ["By their coarse meshes of k-points, the list's energies can be several meV off.", "Another structure of this formula, one from Alexandria in space group P4/mmm, lies 29 meV per atom below the crystal.", "The magnetic order is undecided, since the lowest states are too close to rank with confidence. One of them has a net moment of 1.0 μB per formula unit, and the values are for another. Spins are opposed in 2/3 of the Fe–Fe pairs at 4.54 Å and in none at 6.42 Å. The spins form alternating (100) layers, 3.2 Å apart.", "This is the lowest state found from nine collinear starts. The list's distances and energies, per Fe, are from rougher runs with fewer k-points, on the structure relaxed from parallel spins. With the two compared states relaxed and with the full k-points, this state lies 3.3 meV per Fe below parallel spins. The list leaves out further states, from +150 up.", "In its magnetic order, a distortion strains the crystal by up to 0.2%, which is averaged out in the structure that is given."]}}